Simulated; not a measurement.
{"formula": "La2IrPd3Si4", "space_group": "P-4m2", "property": "optical response and colour of a metal", "method": {"name": "r²SCAN", "program": "dft", "known_error": "In our tests on 21 metals, its reflectance near 633 nm missed the measured one by 4 percentage points in the median, but by 19 to 28 in copper, TiN and AuAl₂, and in an earlier test by 38 in VN."}, "notes": ["The spectrum is that of independent particles, without local fields or spin–orbit coupling. The free electrons' damping isn't calculated, but taken as 0.1 eV. The transitions between bands are smeared by 0.1 eV, and their lifetimes, which would smooth peaks and dips, are left out.", "A reflectance is a flat surface's at normal incidence, and the colour is that of its mirror reflection in daylight. They and ε are means over polarisations. The film is free-standing and has that mean ε, and the sunlight is AM1.5G. The sphere is far smaller than the wavelength, and a value for a range is a mean over photon energy.", "r²SCAN misplaces the f levels of La, so the transitions from or to them are unreliable.", "The lowest plasmon is taken as the first energy at which ε₁ rises through zero with an ε₂ under 2, or under 5 if that zero is sharp. The strongest peak of energy loss can lie far higher. Over 8 eV ε₁ often grazes zero, so the plasmon can be many eV wide, and another zero could have counted. Its energy hasn't been tested against measurement."], "values": {"unscreened_plasma_energy_of_free_electrons_eV": 3.97, "least_unscreened_plasma_energy_over_polarisations_eV": 1.89, "polarisation_of_plasmon_and_onset": "across c", "lowest_plasmon_eV": 15.6, "interband_onset_eV": null, "reflectance_percent": {"450 nm": 46, "550 nm": 46, "633 nm": 51, "650 nm": 51}, "permittivity_at_633_nm": {"ε1": -1.8, "ε2": 15}, "interband_ε2": {"0.5 eV": 64, "0.75 eV": 50, "1 eV": 25, "1.25 eV": 20, "1.5 eV": 19, "2 eV": 14, "3 eV": 8.9, "5 eV": 7.8}, "plasmonic_quality_−ε1/ε2_at_633_nm": 0.12, "colour_CIELAB": {"L*": 74, "a*": 3, "b*": 1, "C*": 3}, "sunlight_absorbed_by_an_opaque_piece_percent": 43, "daylight_through_a_10_nm_film_percent": 33, "width_of_hyperbolic_range_eV": 0.0, "absorption_of_a_small_sphere_in_water_um2_per_um3": {"400 to 700 nm": 21, "700 to 1350 nm": 7.0}, "mean_interband_ε2_from_800_to_2500_nm": 33}, "structure": {"cell": {"a": 4.24, "c": 10.079}, "sites": [["La", "2g", 0, 0.5, 0.256], ["Ir", "1a", 0, 0, 0], ["Pd", "1b", 0.5, 0.5, 0], ["Pd", "2g", 0, 0.5, 0.6233], ["Si", "1c", 0.5, 0.5, 0.5], ["Si", "1d", 0, 0, 0.5], ["Si", "2g", 0, 0.5, 0.8754]], "relaxed_in": "r²SCAN", "starting_structure": "a calculated one from the Alexandria database"}, "ground_state": {"method": "r²SCAN", "program": "dft", "energy_above_hull_meV_per_atom": 42, "magnetic_order": "none"}, "notes_on_the_results": {"notes": ["The free electrons' plasma energy is 3.97 eV (4.7 across c and 1.9 along c). The plasmon is given for light polarised across c, where the crystal conducts best. That polarisation's ε₁ first rises through zero at 3.32 eV, but with an ε₂ of 6.4 that is too damped to count as a plasmon. The lowest zero that is sharp, or has little loss, is the plasmon at 15.60 eV.", "Up to 8 eV, the mean ε₂ of the transitions between bands has a local peak of 9.5 at 4.4 eV. For light polarised across c, the ε₂ of the transitions between bands is already over 1 at 0.3 eV, the lowest energy that is looked at, so no onset is given. A clear window, in which it stays under 1 just above the plasmon, is looked for only where the plasmon lies under 5 eV.", "At 633 nm, depending on the polarisation, it reflects 53% across c and 46% along c, a contrast of 7 points.", "Between 0.5 and 5 eV, a small sphere of it in water absorbs with its most prominent peak at 3.20 eV, where its cross-section for each volume is 38 μm² per μm³ and ε is −1.1 + 6.8i for the polarisation that absorbs most. By 5 eV that cross-section has risen further, to 55. The sphere's plasmon needs ε₁ near −3.5 and a small ε₂.", "From 5.93 eV to 7.11 eV, ε₁ is negative for one polarisation and positive for another, and that is the widest of several such stretches. But to count as hyperbolic it has to be larger in size than ε₂ in both, and no such range is 0.05 eV wide. Within that stretch it comes nearest at 6.20 eV, where ε is 1.7 + 6.9i across c and −2.1 + 8.4i along c."]}, "run_times": {"this_property": ["r²SCAN single point with independent-particle optics (10 atoms, 300 k-points, 75-point k-mesh for the optics, 155 bands, k·p interpolation between the k-points): 73 s on 4 vCPUs (AMD EPYC)."]}}